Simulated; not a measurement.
{"formula": "PtSO4", "space_group": "C2/c", "property": "Bader charges", "method": {"name": "r²SCAN, with Bader's analysis of the density", "program": "our DFT code", "known_error": "In our tests on over 100 crystals, our DFT code's and VASP's mean charges of an element differed by 0.01 e in the median, and by about 0.3 e at most, in perchlorates, where our DFT code's match a calculation with all the electrons."}, "notes": ["A Bader charge is not an oxidation state: in a salt it's usually smaller, and in an alloy it also counts how the atoms share the space.", "Our own script averages the atoms' charges, and gives any maximum of the density on a bond between two like atoms of a non-metal or metalloid to those atoms.", "The values leave out spin–orbit coupling.", "The remaining notes are on the crystal's structure and ground state.", "In our tests on compounds of Rh, Ir, Pd, Pt or Au with oxygen or a halogen, the gap in r²SCAN was typically 30 to 50% narrower than HSE06's, which may itself be too wide.", "With spin–orbit coupling a gap in r²SCAN is usually too narrow, so it needn't be nearer the real one than the gap without."], "caution": "The crystal's structure or ground state is in some doubt; see the notes after the results.", "values": {"mean_charges_e": {"Pt": 1.06, "S": 4.04, "O": -1.28}, "mean_basin_volumes_Å3": {"Pt": 23.3, "S": 3.5, "O": 14.6}}, "structure": {"cell": {"a": 6.806, "b": 7.09, "c": 7.468, "beta": 107.97}, "sites": [["Pt", "4c", 0.25, 0.25, 0], ["S", "4e", 0, 0.073, 0.25], ["O", "8f", 0.0041, 0.1915, 0.0873], ["O", "8f", 0.1921, 0.0419, 0.8054]], "relaxed_in": "r²SCAN", "starting_structure": "a calculated one, made by putting other elements into a structure from the Materials Project or the Crystallography Open Database and relaxing it with the learned potential PET-OMat"}, "ground_state": {"method": "r²SCAN", "program": "our DFT code", "energy_above_hull_meV_per_atom": 25, "magnetic_order": "none"}, "notes_on_the_results": {"notes": ["The remaining notes are on the crystal's structure and ground state.", "The crystal lies 25 meV per atom above another structure of this formula, one from OQMD in space group P4_2/m."]}, "run_times": {"this_property": ["Our DFT code, r²SCAN single point with Bader charges (12 atoms, 240 k-points): 26 s on 4 vCPUs (AMD EPYC)."]}}